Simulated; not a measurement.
{"formula": "CuV6O15", "space_group": "P1", "property": "electric field gradients and quadrupole couplings", "method": {"name": "r²SCAN+U (U = 1 eV on V)", "program": "dft", "known_error": "In our tests on 74 crystals, none a known magnet or with a U, 83 quadrupole couplings lay typically 10% from the measured ones, but small ones can be far off, and in four salts with nearly degenerate d orbitals Fe's Mössbauer splittings were mostly 1.6 to 3 times too large."}, "notes": ["The gradients are for atoms at rest. Vzz is the tensor's principal value of largest size. A coupling is the size of eQVzz/h, for the isotope's tabulated quadrupole moment Q (Stone, IAEA, INDC(NDS)-0833, 2021). A site's number counts its element's sites in the structure's order.", "The gradients are those of the magnetic state, whose order, uneven filling of the orbitals or slight distortion can give a site a gradient or an asymmetry that the structure's symmetry forbids. Where it makes a site's atoms differ, the largest is given. An NQR line leaves out the hyperfine field of that order, which would split it.", "The remaining notes are on the crystal's structure and ground state.", "r²SCAN binds monovalent Cu in oxides too weakly against divalent Cu and the metal, by about 0.1 eV for each Cu atom in our test against measurement. So it makes Cu₂O unstable against CuO and Cu, though the real one is stable.", "r²SCAN+U can choose the wrong magnetic order, or give one to a crystal that really has none.", "A U can give moments to a compound with one d electron that really has none, as it does the metal SrVO₃, and VO₂, whose ions really pair."], "caution": "Some of these results are doubtful; see the notes after them.", "values": {"sites": {"Cu1": {"Vzz_1e21_V_per_m2": -3.43, "asymmetry": 0.36, "Vzz_axis": "towards a neighbouring O", "isotope": "63Cu", "quadrupole_coupling_size_MHz": 18.2, "highest_NQR_line_MHz": 9.32}, "Cu2": {"Vzz_1e21_V_per_m2": 5.14, "asymmetry": 0.97, "isotope": "63Cu", "quadrupole_coupling_size_MHz": 27.3, "highest_NQR_line_MHz": 15.7}, "V1": {"Vzz_1e21_V_per_m2": -3.54, "asymmetry": 0.98, "isotope": "51V", "quadrupole_coupling_size_MHz": 4.45, "highest_NQR_line_MHz": 0.855}, "V2": {"Vzz_1e21_V_per_m2": 1.17, "asymmetry": 1.0, "isotope": "51V", "quadrupole_coupling_size_MHz": 1.47, "highest_NQR_line_MHz": 0.281}, "V3": {"Vzz_1e21_V_per_m2": -4.81, "asymmetry": 1.0, "isotope": "51V", "quadrupole_coupling_size_MHz": 6.05, "highest_NQR_line_MHz": 1.16}, "V4": {"Vzz_1e21_V_per_m2": 3.86, "asymmetry": 0.63, "isotope": "51V", "quadrupole_coupling_size_MHz": 4.85, "highest_NQR_line_MHz": 0.997}, "V5": {"Vzz_1e21_V_per_m2": -2.55, "asymmetry": 0.56, "isotope": "51V", "quadrupole_coupling_size_MHz": 3.2, "highest_NQR_line_MHz": 0.664}, "V6": {"Vzz_1e21_V_per_m2": -3.72, "asymmetry": 0.68, "isotope": "51V", "quadrupole_coupling_size_MHz": 4.68, "highest_NQR_line_MHz": 0.954}, "V7": {"Vzz_1e21_V_per_m2": -2.85, "asymmetry": 0.9, "isotope": "51V", "quadrupole_coupling_size_MHz": 3.59, "highest_NQR_line_MHz": 0.702}, "V8": {"Vzz_1e21_V_per_m2": -1.35, "asymmetry": 0.49, "isotope": "51V", "quadrupole_coupling_size_MHz": 1.7, "highest_NQR_line_MHz": 0.354}, "V9": {"Vzz_1e21_V_per_m2": 5.46, "asymmetry": 0.82, "isotope": "51V", "quadrupole_coupling_size_MHz": 6.87, "highest_NQR_line_MHz": 1.37}, "V10": {"Vzz_1e21_V_per_m2": 6.92, "asymmetry": 0.39, "isotope": "51V", "quadrupole_coupling_size_MHz": 8.7, "highest_NQR_line_MHz": 1.83}, "V11": {"Vzz_1e21_V_per_m2": 2.37, "asymmetry": 0.23, "isotope": "51V", "quadrupole_coupling_size_MHz": 2.98, "highest_NQR_line_MHz": 0.635}, "V12": {"Vzz_1e21_V_per_m2": 4.25, "asymmetry": 0.6, "isotope": "51V", "quadrupole_coupling_size_MHz": 5.34, "highest_NQR_line_MHz": 1.1}, "O1": {"Vzz_1e21_V_per_m2": 2.52, "asymmetry": 0.76, "isotope": "17O", "quadrupole_coupling_size_MHz": 1.56, "highest_NQR_line_MHz": 0.429}, "O2": {"Vzz_1e21_V_per_m2": -0.73, "asymmetry": 0.8, "isotope": "17O", "quadrupole_coupling_size_MHz": 0.451, "highest_NQR_line_MHz": 0.123}, "O3": {"Vzz_1e21_V_per_m2": -4.23, "asymmetry": 0.54, "isotope": "17O", "quadrupole_coupling_size_MHz": 2.62, "highest_NQR_line_MHz": 0.747}, "O4": {"Vzz_1e21_V_per_m2": -1.14, "asymmetry": 0.56, "isotope": "17O", "quadrupole_coupling_size_MHz": 0.708, "highest_NQR_line_MHz": 0.201}, "O5": {"Vzz_1e21_V_per_m2": -2.75, "asymmetry": 0.94, "isotope": "17O", "quadrupole_coupling_size_MHz": 1.7, "highest_NQR_line_MHz": 0.455}, "O6": {"Vzz_1e21_V_per_m2": -4.86, "asymmetry": 0.74, "isotope": "17O", "quadrupole_coupling_size_MHz": 3.01, "highest_NQR_line_MHz": 0.83}, "O7": {"Vzz_1e21_V_per_m2": -3.38, "asymmetry": 0.91, "isotope": "17O", "quadrupole_coupling_size_MHz": 2.1, "highest_NQR_line_MHz": 0.562}, "O8": {"Vzz_1e21_V_per_m2": 3.41, "asymmetry": 0.75, "isotope": "17O", "quadrupole_coupling_size_MHz": 2.11, "highest_NQR_line_MHz": 0.582}, "O9": {"Vzz_1e21_V_per_m2": -3.66, "asymmetry": 0.78, "isotope": "17O", "quadrupole_coupling_size_MHz": 2.27, "highest_NQR_line_MHz": 0.622}, "O10": {"Vzz_1e21_V_per_m2": 2.62, "asymmetry": 0.61, "isotope": "17O", "quadrupole_coupling_size_MHz": 1.62, "highest_NQR_line_MHz": 0.458}, "O11": {"Vzz_1e21_V_per_m2": 4.39, "asymmetry": 0.67, "isotope": "17O", "quadrupole_coupling_size_MHz": 2.72, "highest_NQR_line_MHz": 0.76}, "O12": {"Vzz_1e21_V_per_m2": -4.66, "asymmetry": 0.86, "isotope": "17O", "quadrupole_coupling_size_MHz": 2.89, "highest_NQR_line_MHz": 0.781}, "O13": {"Vzz_1e21_V_per_m2": 0.87, "asymmetry": 0.75, "isotope": "17O", "quadrupole_coupling_size_MHz": 0.536, "highest_NQR_line_MHz": 0.148}, "O14": {"Vzz_1e21_V_per_m2": -1.39, "asymmetry": 0.62, "isotope": "17O", "quadrupole_coupling_size_MHz": 0.859, "highest_NQR_line_MHz": 0.242}, "O15": {"Vzz_1e21_V_per_m2": -5.22, "asymmetry": 0.85, "isotope": "17O", "quadrupole_coupling_size_MHz": 3.23, "highest_NQR_line_MHz": 0.876}, "O16": {"Vzz_1e21_V_per_m2": 1.21, "asymmetry": 0.56, "isotope": "17O", "quadrupole_coupling_size_MHz": 0.75, "highest_NQR_line_MHz": 0.214}, "O17": {"Vzz_1e21_V_per_m2": -2.78, "asymmetry": 0.32, "isotope": "17O", "quadrupole_coupling_size_MHz": 1.72, "highest_NQR_line_MHz": 0.506}, "O18": {"Vzz_1e21_V_per_m2": 2.01, "asymmetry": 0.47, "isotope": "17O", "quadrupole_coupling_size_MHz": 1.24, "highest_NQR_line_MHz": 0.359}, "O19": {"Vzz_1e21_V_per_m2": -4.31, "asymmetry": 0.53, "isotope": "17O", "quadrupole_coupling_size_MHz": 2.67, "highest_NQR_line_MHz": 0.762}, "O20": {"Vzz_1e21_V_per_m2": 2.46, "asymmetry": 0.71, "isotope": "17O", "quadrupole_coupling_size_MHz": 1.52, "highest_NQR_line_MHz": 0.423}, "O21": {"Vzz_1e21_V_per_m2": -4.95, "asymmetry": 0.72, "isotope": "17O", "quadrupole_coupling_size_MHz": 3.06, "highest_NQR_line_MHz": 0.849}, "O22": {"Vzz_1e21_V_per_m2": -4.07, "asymmetry": 0.76, "isotope": "17O", "quadrupole_coupling_size_MHz": 2.52, "highest_NQR_line_MHz": 0.693}, "O23": {"Vzz_1e21_V_per_m2": 2.89, "asymmetry": 0.56, "isotope": "17O", "quadrupole_coupling_size_MHz": 1.79, "highest_NQR_line_MHz": 0.509}, "O24": {"Vzz_1e21_V_per_m2": 4.45, "asymmetry": 0.69, "isotope": "17O", "quadrupole_coupling_size_MHz": 2.76, "highest_NQR_line_MHz": 0.767}, "O25": {"Vzz_1e21_V_per_m2": -1.9, "asymmetry": 0.95, "isotope": "17O", "quadrupole_coupling_size_MHz": 1.18, "highest_NQR_line_MHz": 0.314}, "O26": {"Vzz_1e21_V_per_m2": -4.86, "asymmetry": 0.99, "isotope": "17O", "quadrupole_coupling_size_MHz": 3.01, "highest_NQR_line_MHz": 0.798}, "O27": {"Vzz_1e21_V_per_m2": -5.36, "asymmetry": 0.68, "isotope": "17O", "quadrupole_coupling_size_MHz": 3.32, "highest_NQR_line_MHz": 0.924}, "O28": {"Vzz_1e21_V_per_m2": 1.89, "asymmetry": 0.5, "isotope": "17O", "quadrupole_coupling_size_MHz": 1.17, "highest_NQR_line_MHz": 0.336}, "O29": {"Vzz_1e21_V_per_m2": -5.13, "asymmetry": 0.84, "isotope": "17O", "quadrupole_coupling_size_MHz": 3.18, "highest_NQR_line_MHz": 0.863}, "O30": {"Vzz_1e21_V_per_m2": 2.21, "asymmetry": 0.13, "isotope": "17O", "quadrupole_coupling_size_MHz": 1.37, "highest_NQR_line_MHz": 0.409}}}, "structure": {"cell": {"a": 7.199, "b": 7.858, "c": 10.101, "alpha": 106.66, "beta": 90.17, "gamma": 103.11}, "sites": [["Cu", "1a", 0.0036, -0.0113, 0.0072], ["Cu", "1a", 0.4682, 0.1244, 0.7134], ["V", "1a", 0.1053, 0.4148, 0.2491], ["V", "1a", 0.1327, 0.4994, 0.9384], ["V", "1a", 0.2192, 0.8644, 0.2363], ["V", "1a", 0.3355, 0.3198, 0.4763], ["V", "1a", 0.414, 0.6646, 0.7562], ["V", "1a", 0.4407, 0.7455, 0.4403], ["V", "1a", 0.6031, 0.4037, 0.2443], ["V", "1a", 0.6277, 0.5116, 0.9421], ["V", "1a", 0.7201, 0.8578, 0.2346], ["V", "1a", 0.8309, 0.3109, 0.4659], ["V", "1a", 0.9146, 0.6457, 0.7519], ["V", "1a", 0.9428, 0.7552, 0.4477], ["O", "1a", -0.0023, 0.949, 0.5572], ["O", "1a", 0.0622, 0.2145, 0.1386], ["O", "1a", 0.0843, 0.3464, 0.4267], ["O", "1a", 0.095, 0.2857, 0.8849], ["O", "1a", 0.1417, 0.5518, 0.1242], ["O", "1a", 0.1473, 0.5817, 0.7691], ["O", "1a", 0.1725, 0.7008, 0.3913], ["O", "1a", 0.1969, 0.8777, 0.0788], ["O", "1a", 0.2738, 0.0808, 0.3433], ["O", "1a", 0.3441, 0.2766, 0.6238], ["O", "1a", 0.3677, 0.456, 0.3007], ["O", "1a", 0.3976, 0.5835, 0.9271], ["O", "1a", 0.4036, 0.5996, 0.5714], ["O", "1a", 0.4534, 0.8814, 0.8021], ["O", "1a", 0.4578, 0.81, 0.2622], ["O", "1a", 0.4842, 0.9455, 0.5533], ["O", "1a", 0.5465, 0.2088, 0.1373], ["O", "1a", 0.5568, 0.2922, 0.8818], ["O", "1a", 0.5961, 0.3451, 0.4219], ["O", "1a", 0.6402, 0.5534, 0.1257], ["O", "1a", 0.6522, 0.6006, 0.7765], ["O", "1a", 0.6879, 0.709, 0.3958], ["O", "1a", 0.75, 0.8732, 0.0774], ["O", "1a", 0.7735, 0.0784, 0.3439], ["O", "1a", 0.8141, 0.2856, 0.6165], ["O", "1a", 0.8636, 0.4439, 0.2888], ["O", "1a", 0.8917, 0.5533, 0.9169], ["O", "1a", 0.9028, 0.6007, 0.5674], ["O", "1a", 0.9563, 0.8126, 0.2704], ["O", "1a", 0.9769, 0.865, 0.8168]], "relaxed_in": "r²SCAN+U (U = 1 eV on V)", "starting_structure": "a calculated one from the Alexandria database"}, "ground_state": {"method": "r²SCAN+U", "program": "dft", "energy_above_hull_meV_per_atom": 17, "magnetic_order": "ferromagnetic", "kind_of_order_is_decided_in_this_method": false}, "notes_on_the_results": {"notes": ["By Löwdin's projections, Cu1's d orbitals hold 9.52 electrons, and dxy + dx²−y² − (dxz + dyz)/2 − dz² is +0.14, with z along the axis of Vzz; Cu2's d orbitals hold 9.53 electrons, and dxy + dx²−y² − (dxz + dyz)/2 − dz² is −0.19, with z along the axis of Vzz. These counts move charge from anions to cations, so they compare only between sites with like neighbours, and to about 0.03 electron. A positive imbalance makes Vzz more positive, but uneven p orbitals, which aren't counted, often outweigh it.", "Where the asymmetry is near 1, Vzz's sign and axis say little.", "The remaining notes are on the crystal's structure and ground state.", "The magnetic order is undecided, since the lowest states are too close to rank with confidence.", "The electrons with a U may settle in several states, and this is the lowest that a search found in this cell."]}, "run_times": {"this_property": ["r²SCAN+U single point with electric field gradients (44 atoms, 72 k-points, spin-polarised): 3.9 min on 16 vCPUs (AMD EPYC).", "r²SCAN+U single point (44 atoms, 72 k-points, spin-polarised): 4.5 min on 16 vCPUs (AMD EPYC).", "Together these used 2.2 vCPU-hours."]}}